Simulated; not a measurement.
{"formula": "RbAm2SbS8", "space_group": "Cm", "property": "band gap", "method": {"name": "HSE06, without phonons or spin–orbit coupling", "program": "our DFT code", "known_error": "We have no test on such magnets, and in our tests on four magnetic dioxides of actinides HSE06 missed the measured gap by 0.3 eV on average."}, "notes": ["The least direct gap is taken within one spin.", "With americium this gap may depend on the code: in our one test, of its diiodide, VASP's was 0.4 eV narrower than our DFT code's.", "HSE06's band edges were sought on its k-mesh, at points where the ground state's bands lie at or near their edges, and where its own levels pointed to a narrower gap. So a place that symmetry doesn't fix is usually taken from those bands, and is only rough.", "HSE06 with spin–orbit coupling isn't set up here for magnets.", "Spin–orbit coupling, which is left out, splits a partly filled f shell, and may change this gap markedly.", "Coordinates of k are in the reciprocal axes of the conventional cell.", "The remaining notes are on the crystal's structure and ground state.", "Nearly all the compounds of Am from which the hull is built are copies of like elements' compounds, so a missing competing phase is likelier than usual.", "A partly filled 5f shell has several states in r²SCAN, and a calculation can end in one that is up to 0.1 eV per atom above the lowest, with another gap and another ranking of the magnetic orders. In our tests against measurement, r²SCAN bound trivalent americium too weakly, by about 0.8 eV for each Am atom, and tetravalent by 0.4. So it can make americium divalent where it really isn't.", "The ground state's moments on americium are the spins alone, without the orbital moments that spin–orbit coupling brings. In trivalent americium, the usual kind, the orbital moment cancels the spin, so americium may really have no moment.", "r²SCAN puts the filled 5f levels of americium too high and the empty ones too low, which can close a gap, and then makes its magnetic order unreliable.", "r²SCAN+rVV10 can give a metal moments that are too large, or that the real one lacks, and can choose the wrong order."], "caution": "The crystal's structure or ground state is in some doubt; see the notes after the results.", "structure": {"cell": {"a": 7.959, "b": 11.249, "c": 7.137, "beta": 106.75}, "sites": [["Rb", "2a", 0, 0, 0], ["Am", "4b", 0.1281, 0.2502, 0.5418], ["Sb", "2a", 0.455, 0, 0.8394], ["S", "2a", 0.159, 0, 0.6127], ["S", "2a", 0.6369, 0, 0.6179], ["S", "4b", 0.3053, 0.3553, 0.2894], ["S", "4b", 0.3154, 0.1749, 0.2842], ["S", "4b", 0.4469, 0.2344, 0.8126]], "relaxed_in": "r²SCAN+rVV10", "starting_structure": "a guess, made by putting other elements into another crystal's structure, with its cell estimated from like compounds, by learned potentials and a fit to DFT's volumes"}, "values": {"band_gap_eV": 0.12, "gap_type": "indirect", "valence_top_at": "near k = (0.01, 0, 0.18)", "conduction_bottom_at": "zone-boundary point k = (0.5, 0.5, −0.5)", "least_direct_gap_eV": 0.31, "least_direct_gap_at": "near k = (0.08, 0, 0.09)", "band_gap_with_spin_orbit_eV": null}, "ground_state": {"method": "r²SCAN+rVV10", "program": "our DFT code", "energy_above_hull_meV_per_atom": 58, "band_gap_eV": 0.0, "band_gap_with_spin_orbit_eV": 0.0, "magnetic_order": "ferromagnetic", "kind_of_order_is_decided_in_this_method": false}, "notes_on_the_results": {"notes": ["Both edges belong to the majority spin.", "The remaining notes are on the crystal's structure and ground state.", "One compound that might be among its lowest competing phases, Am₆Sb₆S₁₇ (structure by analogy, space group P2_12_12_1, with 116 atoms in its primitive cell), went uncalculated, so the energy above the hull may be too low.", "The magnetic order is undecided, since the lowest states are too close to rank with confidence."]}, "run_times": {"this_property": ["Our DFT code, HSE06 single point with band energies, 5 runs (12 atoms, 45 k-points, spin-polarised): from 11 min to 47 min (both of those: bands at 9 k-points) on 16 vCPUs, summing to 2.1 h.", "Our DFT code, PBEsol+U single point, 3 runs (12 atoms, 8 k-points, spin-polarised): 32 to 89 s each on 4 vCPUs (Intel Xeon), summing to 2.9 min.", "Our DFT code, PBEsol+U search for the lowest filling of the orbitals (12 atoms, 8 k-points, spin-polarised, light settings): 5.7 min on 4 vCPUs (Intel Xeon).", "Together these used 33 vCPU-hours."]}}